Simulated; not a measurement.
{"formula": "LaRhPtAs2", "space_group": "P4/nmm", "property": "band gap", "method": {"name": "HSE06, without phonons or spin–orbit coupling", "program": "dft", "known_error": "In our tests HSE06 closed several narrow gaps, of up to 0.3 eV, and an optical one of 0.75 eV. A zero can also be false where the real crystal has a lower symmetry."}, "notes": ["The run keeps the crystal's symmetry, so it could miss a gap that needs orbitals or charges to order.", "An atomic sphere holds only a third to three quarters of a 4d or 5d ion's spin.", "The remaining notes are on the crystal's structure and ground state.", "The magnetic orders were compared without spin–orbit coupling, which is strong on Rh, and can change which is lowest.", "r²SCAN can give a metal moments that are too large, or that the real one lacks, and can choose the wrong order."], "caution": "The crystal's structure or ground state is in some doubt; see the notes after the results.", "structure": {"origin_choice": 2, "cell": {"a": 4.378, "c": 10.049}, "sites": [["La", "2c", 0.25, 0.25, 0.2465], ["Pt", "2c", 0.25, 0.25, 0.6226], ["Rh", "2a", 0.75, 0.25, 0], ["As", "2b", 0.75, 0.25, 0.5], ["As", "2c", 0.25, 0.25, 0.8713]], "relaxed_in": "r²SCAN", "starting_structure": "a guess, made by putting other elements into a known structure and scaling its cell"}, "values": {"band_gap_eV": 0.0, "sizes_of_the_largest_moments_within_atomic_spheres_μB": {"Rh": 0.49}}, "ground_state": {"method": "r²SCAN", "program": "dft", "energy_above_hull_meV_per_atom": 58, "band_gap_eV": 0.0, "band_gap_with_spin_orbit_eV": 0.0, "magnetic_order": "antiferromagnetic", "kind_of_order_is_decided_in_this_method": false}, "notes_on_the_results": {"notes": ["The remaining notes are on the crystal's structure and ground state.", "The magnetic order is undecided, since the lowest states are too close to rank with confidence."]}, "run_times": {"this_property": ["HSE06 single point with band energies (20 atoms, 36 k-points, bands at 5 k-points, spin-polarised): 55 s on 32 vCPUs (AMD EPYC).", "HSE06 single point (20 atoms, 36 k-points, spin-polarised): 53 s on 16 vCPUs (AMD EPYC).", "Together these used 43 vCPU-minutes."]}}